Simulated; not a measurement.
{"formula": "ScHfPd4Si2", "space_group": "Amm2", "property": "optical response and colour of a metal", "method": {"name": "r²SCAN", "program": "dft", "known_error": "In our tests on 21 metals, its reflectance near 633 nm missed the measured one by 4 percentage points in the median, but by 19 to 28 in copper, TiN and AuAl₂, and in an earlier test by 38 in VN."}, "notes": ["The spectrum is that of independent particles, without local fields or spin–orbit coupling. The free electrons' damping isn't calculated, but taken as 0.1 eV. The transitions between bands are smeared by 0.1 eV, and their lifetimes, which would smooth peaks and dips, are left out.", "A reflectance is a flat surface's at normal incidence, and the colour is that of its mirror reflection in daylight. They and ε are means over polarisations. The film is free-standing and has that mean ε, and the sunlight is AM1.5G. The sphere is far smaller than the wavelength, and a value for a range is a mean over photon energy.", "The lowest plasmon is taken as the first energy at which ε₁ rises through zero with an ε₂ under 2, or under 5 if that zero is sharp. The strongest peak of energy loss can lie far higher. Over 8 eV ε₁ often grazes zero, so the plasmon can be many eV wide, and another zero could have counted. Its energy hasn't been tested against measurement."], "structure": {"cell": {"a": 6.981, "b": 3.733, "c": 9.72}, "sites": [["Sc", "2a", 0, 0, 0], ["Hf", "2b", 0.5, 0, 0.1053], ["Pd", "4c", 0.1992, 0, 0.6927], ["Pd", "4c", 0.3029, 0, 0.4125], ["Si", "2a", 0, 0, 0.2845], ["Si", "2b", 0.5, 0, 0.8211]], "relaxed_in": "r²SCAN", "starting_structure": "a calculated one from the Open Quantum Materials Database"}, "values": {"unscreened_plasma_energy_of_free_electrons_eV": 3.58, "least_unscreened_plasma_energy_over_polarisations_eV": 2.22, "polarisation_of_plasmon_and_onset": "along b", "lowest_plasmon_eV": 17.44, "interband_onset_eV": null, "reflectance_percent": {"450 nm": 51, "550 nm": 49, "633 nm": 49, "650 nm": 51}, "permittivity_at_633_nm": {"ε1": 3.4, "ε2": 19}, "interband_ε2": {"0.5 eV": 43, "0.75 eV": 30, "1 eV": 21, "1.25 eV": 20, "1.5 eV": 21, "2 eV": 18, "3 eV": 13, "5 eV": 7.7}, "colour_CIELAB": {"L*": 76, "a*": -1, "b*": -1, "C*": 2}, "sunlight_absorbed_by_an_opaque_piece_percent": 47, "daylight_through_a_10_nm_film_percent": 24, "width_of_hyperbolic_range_eV": 0.0, "absorption_of_a_small_sphere_in_water_um2_per_um3": {"400 to 700 nm": 14, "700 to 1350 nm": 5.5}, "mean_interband_ε2_from_800_to_2500_nm": 25}, "ground_state": {"method": "r²SCAN", "program": "dft", "energy_above_hull_meV_per_atom": 44, "magnetic_order": "none"}, "notes_on_the_results": {"notes": ["The free electrons' plasma energy is 3.58 eV (3.2 along a, 4.8 along b and 2.2 along c). The plasmon is given for light polarised along b, where the crystal conducts best. That polarisation's ε₁ first rises through zero at 1.15 eV, but with an ε₂ of 17 that is too damped to count as a plasmon. The lowest zero that is sharp, or has little loss, is the plasmon at 17.44 eV.", "For light polarised along b, the ε₂ of the transitions between bands is already over 1 at 0.3 eV, the lowest energy that is looked at, so no onset is given. A clear window, in which it stays under 1 just above the plasmon, is looked for only where the plasmon lies under 5 eV.", "At 633 nm, depending on the polarisation, it reflects 45% along a, 49% along b and 54% along c, a contrast of 10 points by the unrounded values.", "The absorption of a small sphere of it in water has no strong, clear peak between 0.5 and 5 eV, but rises to 59 μm² per μm³ by 5 eV. The sphere's plasmon needs ε₁ near −3.5 and a small ε₂.", "From 3.95 eV to 6.63 eV, ε₁ is negative for one polarisation and positive for another, and that is the widest of several such stretches. But to count as hyperbolic it has to be larger in size than ε₂ in both, and no such range is 0.05 eV wide. Within that stretch it comes nearest at 4.04 eV, where ε is −3.0 + 12i along a, 1.3 + 10i along b and 0.14 + 8.2i along c."]}, "run_times": {"this_property": ["r²SCAN single point with independent-particle optics (8 atoms, 540 k-points, 270-point k-mesh for the optics, 129 bands, k·p interpolation between the k-points): 1.7 min on 4 vCPUs (AMD EPYC)."]}}